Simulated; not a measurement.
{"formula": "VMnFeGe", "space_group": "F-43m", "property": "orbital make-up of the electronic states", "method": {"name": "r²SCAN, with Löwdin's projections of the states", "program": "our DFT code", "known_error": "In our tests on 61 crystals, our DFT code and VASP agreed within 0.05 eV on a centre and 1 point on a share nine times in ten, but another choice of orbitals often changes a share by 10 to 60% of itself, and typically moves a centre by 0.1 eV, or by 0.3 for an early metal's d and 0.7 for a metal's p."}, "notes": ["Our DFT code projects the states on free atoms' orbitals, made orthogonal by Löwdin's method, and our own script averages over energy, so counts and shares are approximate.", "A shell's centre is the mean energy of the middle 80% of its filled states, over all its element's atoms, and its marks are the means around their 10% and 90% points. Its count includes its share of the bonds, so a formally empty shell has one too.", "Energies are from the Fermi level, and states are counted down to −12 eV, or −17 for V 3d, Ge 4s and Ge 4p. A shell may have gaps between its marks, so its centre is a mean and needn't be a level. Weight in a distant band can pull a mark far out, and the centre too.", "Densities of states are of both spins, and are converged to about 5%, except beside narrow peaks and in dips. Those at the Fermi level are averaged over about 0.1 eV, so beside a steep edge they take in its tail.", "The rest of the states lies in shells that aren't named, such as most elements' outer s, or in no orbital, as between the atoms. Most metals' empty p shells aren't projected on, so their neighbours' counts and shares take in part of that weight.", "The remaining notes are on the crystal's structure and ground state.", "r²SCAN puts the magnetic metals Cr, Fe and Co too low in energy beside many of their compounds, so one that has been made can seem unstable, most of all where that element is among its competing phases."], "caution": "The crystal's structure or ground state is in some doubt; see the notes after the results.", "values": {"filled_shells": {"V 3d": {"electrons_per_atom": 3.9, "centre_eV": -2.81, "lower_mark_eV": -5.2, "upper_mark_eV": -1.7}, "Mn 3d": {"electrons_per_atom": 6.1, "centre_eV": -1.86, "lower_mark_eV": -4.4, "upper_mark_eV": -0.6}, "Fe 3d": {"electrons_per_atom": 7.1, "centre_eV": -2.15, "lower_mark_eV": -4.3, "upper_mark_eV": -0.7}, "Ge 4s": {"electrons_per_atom": 1.3, "centre_eV": -10.56, "lower_mark_eV": -11.6, "upper_mark_eV": -7.1}, "Ge 4p": {"electrons_per_atom": 3.2, "centre_eV": -4.9, "lower_mark_eV": -6.6, "upper_mark_eV": -2.6}}, "states_at_the_fermi_level_per_eV_per_atom": 0.067, "mean_states_per_eV_per_atom_in_ranges_from_the_fermi_level": {"−1.5 to 0 eV": 1.0, "−0.3 to 0 eV": 0.12, "0 to 0.3 eV": 0.063, "0 to 1.5 eV": 1.25}, "shares_at_the_fermi_level_percent": {"V 3d": 44, "Fe 3d": 26, "Mn 3d": 25, "Ge 4p": 1, "the rest": 4}, "states_at_the_fermi_level_per_eV_per_atom_of_its_element": {"V 3d": 0.12, "Mn 3d": 0.068, "Fe 3d": 0.069, "Ge 4s": 0.0, "Ge 4p": 0.003}}, "structure": {"cell": {"a": 5.674}, "sites": [["V", "4a", 0, 0, 0], ["Mn", "4c", 0.25, 0.25, 0.25], ["Fe", "4d", 0.75, 0.75, 0.75], ["Ge", "4b", 0.5, 0.5, 0.5]], "relaxed_in": "r²SCAN", "starting_structure": "a calculated one from the Open Quantum Materials Database"}, "ground_state": {"method": "r²SCAN", "program": "our DFT code", "energy_above_hull_meV_per_atom": 99, "magnetic_order": "none"}, "notes_on_the_results": {"notes": ["Within 1.5 eV of the Fermi level the density of states, per eV and atom and averaged over about 0.1 eV, is highest (2.96) at +0.90 eV. It stays above half of that from +0.68 to +1.13 eV. Within 1.5 eV of the Fermi level it is lowest (0.055) at +0.10 eV.", "The remaining notes are on the crystal's structure and ground state.", "The ground state's bands, in r²SCAN, touch or overlap only slightly, and that functional can close a real gap."]}, "run_times": {"this_property": ["Our DFT code, r²SCAN single point with density of states (4 atoms, 11×11×11 k-mesh, 20×20×20 k-mesh for the density of states): 16 s on 4 vCPUs (AMD EPYC)."]}}